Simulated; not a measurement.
{"formula": "ZnAlSbTe", "space_group": "R3m", "property": "point defect", "of": {"defect": "In on Zn's site"}, "method": {"name": "HSE06 supercell at one k-point, with the atoms held where r²SCAN+rVV10 left them after a search in PBEsol, and corrected for its size", "program": "VASP 6.6.1, with our DFT code for the band gap and the permittivities, and pydefect 0.10.1 for the correction", "known_error": "Twenty donors' levels were 0.13 eV from measured ones on average, but the eight deeper than 0.1 eV were 0.3 off and the worst 1.2."}, "notes": ["Charges from +1 to −1 were calculated, in a supercell of 48 atoms whose images lie 11.5 Å apart. There, at one mean-value k-point, away from Γ, VASP relaxed twelve defect structures with PBEsol, and then, with r²SCAN+rVV10, the best at each charge that the defect held. A relaxation stops, often at its first step in the second functional, once it is predicted to gain under 4 meV more in the first or 8 meV in the second, and that gain is counted. One that runs out of steps may have up to 50 meV left. The size correction (after Kumagai and Oba) uses a static permittivity of 11.0 to 11.2 by axis.", "Only the nearest neighbours are listed, so longer bonds may be left out.", "The remaining notes are on the crystal's structure and ground state.", "The gap in r²SCAN+rVV10 is typically 20 to 30% too narrow, by our tests.", "With spin–orbit coupling a gap in r²SCAN+rVV10 is usually too narrow, so it needn't be nearer the real one than the gap without."], "structure": {"cell": {"a": 4.33, "c": 21.197}, "sites": [["Zn", "3a", 0, 0, 0], ["Al", "3a", 0, 0, 0.4969], ["Sb", "3a", 0, 0, 0.1229], ["Te", "3a", 0, 0, 0.6225]], "relaxed_in": "r²SCAN+rVV10", "starting_structure": "a calculated one from the Alexandria database"}, "values": {"host_band_gap_eV": 2.05, "stable_charges": [1, -1], "transition_levels": [{"charges": "+1/-1", "above_valence_band_eV": 1.65, "below_conduction_band_eV": 0.4}]}, "ground_state": {"method": "r²SCAN+rVV10", "program": "our DFT code", "energy_above_hull_meV_per_atom": 9, "magnetic_order": "none"}, "notes_on_the_results": {"notes": ["VASP then ran HSE06 on four of the defect's structures and on the perfect cell, with the atoms held. Those are the states that were stable in r²SCAN or might become so, and the hybrid hasn't tested any other charge. The valence-band top is the perfect cell's highest level, moved by r²SCAN's step from its k-point to the true top, and the gap of 2.1 eV is HSE06's by our DFT code. These values leave out spin–orbit coupling, which narrows the ground state's gap by 0.22 eV.", "As the Fermi level rises through the gap, the defect's charge goes from +1 to −1. (+1/−1) lies 1.65 eV above the valence-band top and 0.40 eV below the conduction-band bottom. It takes more than one electron at once (negative U), and there the charge 0 lies 0.15 eV higher.", "Counting from the valence-band top, the study from r²SCAN+rVV10's energies, in the same gap, has (+1/−1) at 1.54 eV.", "At a charge of +1, it has 1 Sb at 2.78 Å and 3 Te at 2.83 Å, where Zn had 1 Sb at 2.60 Å and 3 Te at 2.67 Å. At a charge of −1, it has 2 Sb at 2.92 to 3.54 Å, 3 Te at 2.96 to 3.55 Å, 2 Zn at 3.05 to 3.09 Å and 1 Al at 3.09 Å, where Zn had 1 Sb at 2.60 Å and 3 Te at 2.67 Å (of which 1 Te is now 4.23 Å away), and lies 1.9 Å off the site."]}, "run_times": {"this_property": ["Our DFT code, r²SCAN single point, 2 runs (4 atoms): 4 s (108 k-points) and 7 s (392 k-points) on 4 vCPUs (Intel Xeon 6975P-C).", "Our DFT code, r²SCAN single point with band energies, 3 runs (4 atoms): from 6 s (196 k-points, bands at 4 k-points) to 7 s (108 k-points, bands at 9 k-points) on 4 vCPUs, summing to 20 s.", "Our DFT code, HSE06 single point (4 atoms, 108 k-points): 27 s on 16 vCPUs (AMD EPYC).", "Our DFT code, r²SCAN DFPT Γ-point phonons, permittivity and Born charges with their ground state (4 atoms, 196 k-points, further k-points of its own for the field's response): 30 s on 16 vCPUs (AMD EPYC).", "pydefect, finite-size charge corrections, 17 runs: 2 s each on 4 vCPUs (AMD EPYC), summing to 34 s.", "Its runs, timed or not, include those on the perfect crystal, and the semilocal search for the defect's structures."]}}